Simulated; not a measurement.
{"formula": "CeAu2Ge2", "space_group": "C2/m", "property": "a calculation that gave no result", "of": {"calculation": "a Mössbauer calculation", "settings": {"element": "Au"}}, "method": {"name": "a Mössbauer calculation, for the crystal as relaxed in r²SCAN", "program": "dft"}, "notes": ["The remaining notes are on the crystal's structure and ground state.", "r²SCAN leaves the 4f electron of trivalent Ce at the Fermi level, which can make an insulator a metal. A partly filled 4f shell has several states in r²SCAN, and a calculation can end in one that is up to 0.1 eV per atom above the lowest.", "r²SCAN can give a metal moments that are too large, or that the real one lacks, and can choose the wrong order."], "caution": "The crystal's structure or ground state is in some doubt; see the notes after the results.", "structure": {"cell": {"a": 11.29, "b": 4.457, "c": 4.473, "beta": 113.3}, "sites": [["Ce", "2a", 0, 0, 0], ["Au", "4i", 0.2458, 0, 0.7721], ["Ge", "4i", 0.3823, 0, 0.4115]], "relaxed_in": "r²SCAN", "starting_structure": "a calculated one from the Materials Project"}, "ground_state": {"method": "r²SCAN", "program": "dft", "energy_above_hull_meV_per_atom": 0, "magnetic_order": "antiferromagnetic", "kind_of_order_is_decided_in_this_method": false}, "notes_on_the_results": {"notes": ["It was stopped before it finished.", "The remaining notes are on the crystal's structure and ground state.", "The crystal's relaxation began in space group I4/mmm with 5 atoms in the primitive cell, and didn't keep that symmetry.", "The magnetic order is undecided, since the lowest states are too close to rank with confidence."]}, "run_times": {"this_calculation": ["r²SCAN single point with electric field gradients, with its SCF unconverged (20 atoms, 539 k-points, spin-polarised, 800 eV cutoff): 4.7 h on 32 vCPUs (AMD EPYC).", "r²SCAN single point with electric field gradients, unfinished (20 atoms, 539 k-points, spin-polarised, 800 eV cutoff): 5.0 h on 32 vCPUs (AMD EPYC).", "Together these used 311 vCPU-hours."]}}